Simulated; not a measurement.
{"formula": "PdGaSn", "space_group": "Pnma", "property": "electric field gradients and quadrupole couplings", "method": {"name": "r²SCAN", "program": "our DFT code", "known_error": "In our tests on 74 crystals, 83 quadrupole couplings of various elements lay typically 10% from the measured ones, and within 25% four times in five, though small ones can be far off."}, "notes": ["The gradients are for atoms at rest. Vzz is the tensor's principal value of largest size. A coupling is the size of eQVzz/h, for the isotope's tabulated quadrupole moment Q (Stone, IAEA, INDC(NDS)-0833, 2021).", "Spin–orbit coupling is left out, which can move the gradients at and beside Sn. In our tests it moved some heavy elements' by next to nothing, and Bi's in Bi₂Se₃ by over half.", "The gradient at Pd is what is left of large parts that cancel. In our repeats of gradients over 0.3 × 10²¹ V/m² that passed our other checks, our DFT code's and VASP's sizes differed by over a quarter at 3 of 36 sites of Pd and 12 of 55 of Pt.", "The remaining notes are on the crystal's structure and ground state.", "r²SCAN puts grey tin, the reference for Sn, about 0.1 eV per atom too far below white tin, the metal (against the real difference in Mehl et al., arXiv:2010.07168). So a metal's formation energy can be about 0.1 eV too high for each Sn atom, as our fit to measured intermetallics also finds, with a wide scatter. That changes its energy above the hull only where elemental Sn is a competing phase."], "caution": "Some of these results are doubtful; see the notes after them.", "values": {"sites": {"Pd": {"Vzz_1e21_V_per_m2": 2.22, "asymmetry": 0.72, "isotope": "105Pd", "quadrupole_coupling_size_MHz": 35.5, "highest_NQR_line_MHz": 9.84}, "Ga": {"Vzz_1e21_V_per_m2": 8.5, "asymmetry": 0.69, "Vzz_axis": "at 79° to its shortest bond (to Pd)", "isotope": "69Ga", "quadrupole_coupling_size_MHz": 35.2, "highest_NQR_line_MHz": 18.9}, "Sn": {"Vzz_1e21_V_per_m2": -8.28, "asymmetry": 0.24}}}, "structure": {"cell": {"a": 7.938, "b": 4.164, "c": 7.197}, "sites": [["Pd", "4c", 0.0934, 0.25, 0.0861], ["Ga", "4c", 0.0115, 0.25, 0.739], ["Sn", "4c", 0.221, 0.25, 0.4372]], "relaxed_in": "r²SCAN", "starting_structure": "a calculated one from the Open Quantum Materials Database"}, "ground_state": {"method": "r²SCAN", "program": "our DFT code", "energy_above_hull_meV_per_atom": 108, "magnetic_order": "none"}, "notes_on_the_results": {"notes": ["By Löwdin's projections, Ga's p orbital along the axis of Vzz holds 0.54 electrons, and the two across it 0.71 each on average. These counts move charge from anions to cations, so they compare only between sites with like neighbours, and to about 0.03 electron. In our tests an imbalance of under 0.2 electron followed the gradient poorly.", "At Pd and Sn, a coarser mesh of k-points may change the gradient by up to a quarter, or by 0.04 × 10²¹ V/m² where it is small.", "The remaining notes are on the crystal's structure and ground state.", "Another structure of this formula, one from OQMD in space group F-43m, lies 60 meV per atom below the crystal."]}, "run_times": {"this_property": ["Our DFT code, r²SCAN single point with electric field gradients, 2 runs (12 atoms): 9 s (792 k-points) and 15 s (400 k-points) on 16 vCPUs.", "Our DFT code, r²SCAN single point (12 atoms, 360 k-points): 89 s on 4 vCPUs (Intel Xeon).", "Together these used 12 vCPU-minutes."]}}